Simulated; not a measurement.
{"formula": "AgVO3·H2O", "space_group": "Pnma", "property": "one free layer's structure and bands, and the energy to peel it off the crystal", "method": {"name": "r²SCAN+rVV10, with HSE06 for the gap that is marked so", "program": "dft", "known_error": "In our tests its exfoliation energies lay within the wide scatter of measurements for three crystals and 35% under the one measurement for a fourth, the gaps of 11 monolayers were on average a fifth narrower than tunnelling spectra give on a substrate (which itself narrows them), and the ionisation energies of three dichalcogenides were within 0.15 eV of the usual values on a substrate, so that with the narrow gaps their affinities came out 0.4 to 0.6 eV too large, while wide-gap BN's ionisation energy was 1.5 eV too small. Those tests were all without HSE06."}, "notes": ["Energies are for each Å² that the layer has in the crystal.", "The layers touch through hydrogen atoms and may be held by hydrogen bonds, which hold none of the crystals in our tests.", "X lies along the layer's a, and Y along its b.", "Here k is in the reciprocal vectors of the layer's cell.", "The layer's values leave out spin–orbit coupling.", "The shortest contact between the crystal's layers is O–H.", "The layer was relaxed with about 14 Å of vacuum between its images, keeping its symmetry, and wasn't tested for distortions or unstable vibrations.", "The space group and the ground state are the bulk crystal's, as are the sizes of the errors in the later notes, though their warnings about the method hold for the layer too.", "The remaining notes are on the crystal's structure and ground state.", "r²SCAN+rVV10 puts Cu's and Ag's filled d levels too high, so such a compound's gap is typically 0.8 to 1.5 eV too narrow, and can close."], "caution": "Some of these results are doubtful; see the notes after them.", "structure": {"free_layer": {"layer_group_in_its_standard_setting": "p2_1/m11", "cell": {"a": 3.687, "b": 7.692, "gamma": 90.0}, "columns": ["element", "x", "y", "height_Å"], "atoms": [["Ag", 0.75, 0.8736, -0.521], ["Ag", 0.25, 0.1264, 0.521], ["V", 0.25, 0.4407, -1.135], ["V", 0.75, 0.5593, 1.135], ["O", 0.25, 0.5589, -2.429], ["O", 0.75, 0.0011, -2.416], ["O", 0.25, 0.2196, -1.476], ["O", 0.75, 0.445, -0.596], ["O", 0.25, 0.555, 0.596], ["O", 0.75, 0.7804, 1.476], ["O", 0.25, 0.9989, 2.416], ["O", 0.75, 0.4411, 2.429], ["H", 0.5445, 0.082, -2.312], ["H", 0.9555, 0.082, -2.312], ["H", 0.0445, 0.918, 2.312], ["H", 0.4555, 0.918, 2.312]], "relaxed_in": "r²SCAN+rVV10"}, "bulk_crystal": {"cell": {"a": 6.565, "b": 3.69, "c": 15.382}, "sites": [["Ag", "4c", 0.0861, 0.25, 0.0941], ["V", "4c", 0.3804, 0.25, 0.9387], ["O", "4c", 0.0842, 0.25, 0.4685], ["O", "4c", 0.1243, 0.25, 0.9453], ["O", "4c", 0.1995, 0.25, 0.2282], ["O", "4c", 0.4513, 0.25, 0.8372], ["H", "8d", 0.1427, 0.0449, 0.2608]], "relaxed_in": "r²SCAN+rVV10", "starting_structure": "a measured one from the Crystallography Open Database"}}, "values": {"exfoliation_energy_meV_per_Å2": null, "exfoliation_energy_without_relaxing_the_layer_meV_per_Å2": 96.8, "layer_band_gap_eV": null, "layer_spacing_in_the_crystal_Å": 7.69, "shortest_contact_between_layers_Å": 1.72}, "ground_state": {"method": "r²SCAN+rVV10", "program": "dft", "energy_above_hull_meV_per_atom": 57, "magnetic_order": "none"}, "notes_on_the_results": {"notes": ["As the free layer relaxes it breaks or forms bonds (Ag–O goes from 2.38 to 3.38 Å), so it's no longer the crystal's layer. The state of the free layer is in doubt, since its cell was still changing at our limit on its steps. So the relaxed layer's figures are unreliable, and none is given as a value. Its structure is given as its runs left it.", "The layer changes its shape when it's freed, with atoms moving by up to 2.4 Å.", "The layer's gap comes out indirect, with its valence top at a point 0.5 of the way from Γ to X and its conduction bottom at a point near k = (0.38, 0.5), but by under 0.1 eV, too little for the method to settle.", "In HSE06, by the DFT code, at the same positions and without spin–orbit coupling, the layer's gap is 3.76 eV, direct or nearly so. The crystal's gap in HSE06 is 3.33 eV.", "The remaining notes are on the crystal's structure and ground state.", "The crystal's relaxation moved far from the starting structure."]}, "run_times": {"this_property": ["r²SCAN+rVV10 single point, 6 runs (32 atoms, 48 k-points): 11 to 14 s each on 16 vCPUs (AMD EPYC), summing to 76 s.", "r²SCAN+rVV10 single point, 2 runs (16 atoms, cell with vacuum): 15 s (24 k-points) and 17 s (18 k-points) on 4 vCPUs (AMD EPYC).", "r²SCAN+rVV10 relaxation in a fixed cell, 12 runs: from 12 s (16 atoms, 24 k-points, cell with vacuum, 7 steps) to 38 s (32 atoms, 48 k-points, 10 steps) on 16 vCPUs (AMD EPYC), summing to 3.4 min.", "r²SCAN+rVV10 single point with band energies, 2 runs (16 atoms, 18 k-points, cell with vacuum): 13 s (bands at 54 k-points) and 13 s (bands at 27 k-points) on 16 vCPUs (AMD EPYC).", "HSE06 single point with band energies (16 atoms, 18 k-points, bands at 4 k-points, cell with vacuum): 30 s on 32 vCPUs (AMD EPYC).", "HSE06 single point with band energies (32 atoms, 24 k-points, bands at 3 k-points): 47 s on 16 vCPUs (AMD EPYC).", "Together these used 1.9 vCPU-hours."]}}